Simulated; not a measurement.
{"material": "I-42d SiO₂(001), distorted by relaxation, on Fm-3m TiN(100)", "what": "A dielectric film's permittivity, and the inverse capacitance of its ideal interface, calculated in r²SCAN+rVV10", "check_against_measurements": "The interface capacitance from this method failed its check against measurements, so it is only an ideal, abrupt interface's and shouldn't be taken for a real device's. On six measured capacitors it did worse than guessing, being about 60 m²/F too low for two of amorphous Al₂O₃, for which sapphire stood in, and from 7 too low to 9 too high for the others. The permittivities were far better than guessing, but also missed the bars that were set beforehand: the static one through a few crystals with soft modes, and the electronic one narrowly.", "cell": {"method": "Both lattices are from r²SCAN+rVV10 in VASP, and the electrode is strained to fit the film. This is the pair's smallest fit, whose faces needn't be those that would grow. The learned potential PET-MAD, with D3's dispersion, relaxed 32 placings and chose the endings and how the two lie. r²SCAN+rVV10 in our DFT code then relaxed the stack to 0.01 eV/Å, within any symmetry that it nearly had, and with the electrode's last 3 Å held where that potential left it. The DFT runs have no spin. It wasn't searched for unstable modes, and nothing tests whether the two would react.", "film": {"bulk_lattice_lengths_A": [4.886, 4.886, 7.298], "atoms": 72, "thickness_between_outer_atoms_A": 21.1, "plane_at_the_interface_before_relaxing": "2 O"}, "electrode": {"bulk_lattice_lengths_A": [4.233, 4.233, 4.233], "atoms": 50, "thickness_between_outer_atoms_A": 8.5, "plane_at_the_interface_before_relaxing": "5 Ti and 5 N", "strain_in_the_plane": "+3.2% and +3.2%"}, "shortest_distance_across": "1.84 Å, from the electrode's Ti to the film's O"}, "warnings": ["Some of these results are doubtful; see the notes after them."], "with_frozen_ions": {"method": "r²SCAN+rVV10, with electrons and then holes drawn in by a charged sheet over the film. The ions are frozen.", "program": "our DFT code", "no_value": "The gate changed the filling of the film's own levels by more than our limit, which is 2% of the added carriers, with both electrons and holes. That says nothing of a real stack's leakage, since this functional's gaps are too narrow and the levels may belong to the film's cut faces."}, "bulk_crystal": {"method": "The dielectric response of the film's bulk crystal in r²SCAN+rVV10, along the film's normal, at 0 K and in a fixed cell", "program": "our DFT code", "known_error": "Against measurements, the electronic value was 5% too high on average (41 crystals). The static one was a median of 5% off (43), but up to 60% too high where a mode is soft, and over three times too high in rutile.", "pressure_at_this_lattice_GPa": -0.3, "static_permittivity": 4.02, "electronic_permittivity": 2.21}, "structure": {"about": "As relaxed above. The first 72 atoms are the film's.", "cell_in_the_plane_A": [[4.886, 4.886], [-4.886, 4.886]], "symbols": "O Si O O Si O O Si O O Si O O Si O O Si O O Si O O Si O O Si O O Si O O Si O O Si O O Si O O Si O O Si O O Si O O Si O O Si O O Si O O Si O O Si O O Si O O Si O O Si O Ti N Ti N Ti N Ti N Ti N Ti N Ti N Ti N Ti N Ti N Ti N Ti N Ti N Ti N Ti N Ti N Ti N Ti N Ti N Ti N Ti N Ti N Ti N Ti N Ti N", "positions_A": "-1.16 7.53 37.40; -0.33 8.12 36.27; 1.48 1.98 35.36; -1.00 7.98 34.74; -2.45 7.56 34.22; 1.63 3.97 33.69; -2.34 6.48 33.03; 2.20 5.31 32.98; 3.43 4.87 32.04; -3.78 4.51 32.03; -0.14 0.10 31.13; -0.62 6.33 30.08; 0.88 4.09 30.28; 0.33 2.75 29.55; 1.44 2.17 28.55; -0.98 7.49 27.74; 2.35 2.63 27.30; 1.91 4.11 26.85; -2.75 6.51 26.06; 2.57 5.28 25.94; 3.71 4.59 25.03; -3.49 4.61 24.43; -0.09 0.05 23.89; -0.35 6.38 23.12; 0.85 4.01 23.41; 0.27 2.77 22.56; 1.46 2.14 21.68; -1.00 7.21 20.69; 2.31 2.52 20.37; 1.99 4.05 19.96; -3.03 6.43 19.16; 2.70 5.19 19.05; 3.77 4.42 18.10; -3.50 4.65 17.27; -0.15 9.11 16.77; 0.87 4.68 16.28; -0.13 0.06 36.33; 0.10 1.53 35.93; 1.22 7.62 35.99; -1.02 2.63 36.00; -2.39 2.77 35.07; -2.31 4.12 34.20; 2.70 6.38 34.08; -2.41 4.88 32.78; -1.17 4.46 31.84; 1.02 5.97 32.10; 0.02 5.22 31.06; 0.02 1.63 30.66; -0.26 8.93 29.82; -0.10 7.50 29.10; 1.43 7.19 28.72; -1.00 3.20 28.76; 2.67 7.65 27.80; -2.70 4.02 26.90; 3.20 6.44 26.87; -2.48 4.98 25.63; -0.97 4.79 25.11; 1.41 5.96 25.04; 0.22 5.30 24.16; -0.29 1.61 23.54; -0.33 8.94 22.55; -0.03 7.46 21.96; 1.49 7.29 21.48; -0.94 3.35 21.65; -2.06 2.76 20.65; -2.41 3.88 19.55; 3.43 6.30 19.98; -2.50 5.07 18.47; -1.04 5.38 17.87; 1.54 6.06 18.32; 0.35 5.87 17.24; 0.08 7.35 16.51; 3.99 5.26 6.15; 2.04 6.23 6.00; 2.04 6.23 8.12; 3.99 5.26 8.11; 3.99 5.25 10.19; 2.04 6.23 10.21; 2.04 6.18 12.29; 4.00 5.26 12.31; 3.98 5.28 14.41; 2.09 6.30 14.34; -1.87 3.30 6.15; -3.82 4.28 6.00; -3.83 4.28 8.12; -1.87 3.30 8.11; -1.86 3.31 10.19; -3.82 4.28 10.21; -3.89 4.25 12.29; -1.87 3.31 12.29; -1.87 3.34 14.24; -3.76 4.26 14.31; 1.06 4.28 6.15; -0.89 5.26 6.00; -0.89 5.25 8.12; 1.06 4.28 8.11; 1.05 4.27 10.16; -0.90 5.25 10.20; -0.83 5.29 12.28; 1.06 4.27 12.33; 1.04 4.19 14.52; -0.96 5.27 14.32; 0.08 7.21 6.15; 3.02 3.30 6.00; 3.01 3.30 8.12; 0.08 7.21 8.11; 0.09 7.20 10.23; 3.01 3.30 10.21; 3.01 3.36 12.30; 0.08 7.21 12.30; 0.12 7.19 14.32; 2.95 3.27 14.35; -2.85 6.23 6.15; 0.08 2.33 6.00; 0.08 2.32 8.12; -2.85 6.23 8.11; -2.86 6.24 10.20; 0.09 2.32 10.20; 0.08 2.31 12.28; -2.85 6.23 12.30; -2.84 6.23 14.25; 0.09 2.33 14.40"}, "notes_on_the_results": {"warnings": ["In the film's middle, bonds have changed by 0.00 Å rms and the spacing by −3.3%. So it is no longer quite the named crystal."]}, "run_times": ["structure search with the learned potential PET-MAD and D3 (122 atoms): 314 s on 16 vCPUs (AMD EPYC).", "r²SCAN+rVV10 relaxation of the stack in our DFT code (122 atoms): 1,232 s on 16 vCPUs (AMD EPYC).", "r²SCAN+rVV10 gating of the stack with frozen ions in our DFT code, 2 runs (122 atoms): 458 to 495 s each on 16 vCPUs (AMD EPYC).", "r²SCAN+rVV10 dielectric response of the bulk crystal in our DFT code (6 atoms): 30 s on 16 vCPUs (AMD EPYC)."]}